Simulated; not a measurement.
{"series": "Si between the atoms in different crystals, at a charge of 0, as a scatterer of heat", "what_changes": "the host, in order of its own conductivity", "about": "These values are gathered from the members' own records, and the series may have further members that aren't given here. A pair of members is compared in the methods that have both. The methods disagree on it if two put it in opposite orders, each by more than any stated margin, and it's otherwise too close to tell if one is within that margin. Signs are counted likewise. A percentage is null where the mean size is within the margin. Agreement between methods doesn't show that they're right.", "quantities": [{"quantity": "the thermal resistivity that 1e20 defects per cm³ add at 300 K, in m K/kW"}, {"quantity": "the fall in the conductivity, as a mean over directions, at 300 K with 1e20 defects per cm³, in per cent"}]}